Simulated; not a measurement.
{"title": "Electromigration barriers: the Al adatom on CuAl(100)", "crystal": {"formula": "CuAl", "structure": "space group C2/m", "space group": "C2/m (12)", "r²SCAN conventional cell's edges in Å, and its angles": [11.975, 4.066, 6.854, 90.0, 124.883, 90.0]}, "face": "An ideal cut, bare and relaxed, with no search for a reconstruction or segregation. It has Al and Cu outermost. Of this plane's 6 ideal cuts it's the lowest in r²SCAN, at the exact composition. Those cuts are all between whole layers. A face with only part of its top layer wasn't among them, and can be lower.", "method": "Plane-wave PAW DFT, in a periodic slab of 76 atoms, 8.2 Å thick, with its lowest layers held, about 15 Å of vacuum and a dipole correction, at the perfect crystal's lattice at 0 K, with no spin–orbit coupling or zero-point energy. The learned potential PET-MAD proposed the starting structures, and gives none of the values. Structures and vibrations are r²SCAN's, without spin, with 0.25 eV of Gaussian smearing and k-points about 0.23 Å⁻¹ apart. Energies are single points on an interpolated mesh that is twice as fine, extrapolated from 0.15 eV of smearing to none, each with a search for lower electronic and magnetic states at 0.30 Å⁻¹. PBEsol and RPBE take those structures, scaled to their own volumes of the crystal. The smooth cutoff's middle is 450 eV in r²SCAN and 360 eV in the others. The vibrations of the saddle of hop 3 and the saddle of hop 4 were run separately, in 16 minutes on an H100, and aren't among its listed runs.", "lab_check": "This method missed its lab check. The main method differed from 11 measured barriers of a metal's own adatom, on faces of Al, Cu, Ir, Rh and W, by 22% on average (9 too high), and gave no value for 1 more. Our limit for passing is 20%. Vacancies, formation energies and compounds' faces are unchecked.", "our_tests": "In r²SCAN, on pure metals, larger slabs moved 47 defects' easiest barriers on average by 5% of their mean size (0.29 eV at most, and 8 by over 10%), their formation energies by 10% (0.22 eV, and 22), and 39 activation energies by 4% (0.28 eV, and 7). Denser k-points moved barriers and activation energies by under 1% on average, and δD's prefactor by up to twofold. Compounds' faces weren't tested so. A search can miss a lower form or route. ", "about": "As this defect travels it carries 1 Al atom with it. A migration barrier is the highest saddle of the lowest route found on which the defect advances without end, over the lowest form that has the same atoms, which needn't lie on that route. How much it carries depends on its number too, so the activation energy adds its formation energy, with atoms taken from or given to the bulk. That is an effective energy at 300 °C, with the chemical potentials that the bulk's single defects set at the exact composition. δD is its number per area in equilibrium, with its vibrations' entropy, times its diffusion coefficient and an atom's volume, on a terrace with no steps or thermal expansion. Neither δD nor the activation energy is given where it forms for under 0.15 eV in this slab, since a face with so cheap a defect wouldn't stay as it was cut. Rates are from classical harmonic transition-state theory, with the forms in equilibrium with each other, and are poor for barriers under about 0.15 eV. All methods use r²SCAN's vibrations of all the free atoms, in which any mode under 0.7 THz counts as that, but for a saddle's unstable one. Diffusion is that of a walk on the listed hops. A hop with no prefactor of its own takes that of r²SCAN's limiting one, and a form with no vibrations of its own takes the entropy of r²SCAN's lowest. The walk's count of parallel paths can be threefold off. The temperatures stand for a working chip, an accelerated test and the hottest step in making its wiring, at zero pressure. The current's force isn't calculated here. Lengths are in Å, volumes in Å³, charges in e and moments in μB. Bader charges are rough, and are left out where the program found their basins unstable.", "search": {"about": "The potential tried the extra atom's hops, alone and in exchange with a neighbour. The defect could have at most two further misplaced atoms or empty sites, within about 5 Å, and no deeper than 1.6 Å. It sought no saddle over 7 eV. r²SCAN screened the likely hops by single points, and refined the lowest routes by climbing-image elastic bands.", "on the potential": {"forms": 8, "elastic bands": 72}, "in r²SCAN": {"single points": 19, "relaxations": 5, "elastic bands": 9}}, "effective formation energy of its lowest form, eV": {"r²SCAN": 0.4}, "supercell": [[8.1312, -6.8543, 0.0], [8.1312, 6.8543, 0.0], [0.0, 0.0, 24.0]], "top layers of the clean face, in r²SCAN": {"Al": {"mean Bader charge": 1.27}, "Cu": {"mean Bader charge": -1.44}}, "forms, with energies over each method's lowest": [{"form": 1, "energy, eV": {"r²SCAN": 0.0, "PBEsol": 0.0, "RPBE": 0.0}, "in r²SCAN": {"parts": [{"part": "Al adatom", "height over the top": 0.61, "straight beneath": "Cu, 2.5 down", "neighbours": {"Cu": "1 at 2.43, 2 at 2.56", "Al": "2 at 2.68"}, "Bader charge": 0.66}], "structure": {"elements, in order": "Al12Cu16Al25Cu24", "positions": [[10.164, -1.3276, 7.5025], [8.1312, -4.2325, 7.8293], [8.1312, -6.8514, 9.0332], [14.2296, -1.3276, 7.5025], [4.0656, 2.6218, 7.8293], [4.0656, 0.0029, 9.0332], [2.0328, -1.3276, 7.5025], [8.1312, 2.6218, 7.8293], [8.1312, 0.0029, 9.0332], [6.0984, -1.3276, 7.5025], [12.1968, 2.6218, 7.8293], [12.1968, 0.0029, 9.0332], [10.164, -3.5441, 6.5], [8.1312, -6.7288, 6.6546], [2.0328, 1.1224, 7.9648], [10.164, -3.4243, 9.0332], [6.0984, 3.3102, 6.5], [4.0656, 0.1255, 6.6546], [6.0984, 1.1224, 7.9648], [6.0984, 3.43, 9.0332], [10.164, 3.3102, 6.5], [8.1312, 0.1255, 6.6546], [10.164, 1.1224, 7.9648], [10.164, 3.43, 9.0332], [6.0984, -3.5441, 6.5], [12.1968, 0.1255, 6.6546], [14.2296, 1.1224, 7.9648], [6.0984, -3.4243, 9.0332], [8.1292, -2.605, 10.2514], [2.0449, 1.3608, 10.5402], [8.1267, -4.7041, 12.2963], [10.1551, -0.8515, 12.7393], [10.1236, -3.1522, 14.2349], [2.0321, 1.0711, 14.7168], [12.1968, -2.6148, 10.2286], [6.0862, 1.3609, 10.5403], [4.0655, 2.1549, 12.386], [14.2383, -0.8516, 12.74], [6.1393, 3.702, 14.2354], [6.0992, 1.071, 14.7167], [8.1331, 4.2493, 10.2514], [10.1659, 1.3603, 10.5215], [8.1358, 2.1502, 12.2963], [2.0334, -0.8377, 12.7307], [10.1538, 3.6984, 14.1878], [10.1679, 1.0475, 14.7346], [4.0656, -2.5905, 10.2466], [14.2277, 1.3603, 10.5216], [12.1968, 2.1555, 12.2906], [6.0978, -0.8378, 12.7307], [6.1085, -3.156, 14.1876], [14.2257, 1.0478, 14.7342], [4.0665, 5.0097, 15.3297], [10.1654, -1.1094, 10.0964], [8.1267, -0.1433, 11.4059], [10.1481, -3.2758, 11.629], [8.1285, -2.3256, 13.0223], [8.1295, -6.7919, 13.8812], [8.113, -4.4593, 14.7246], [14.2282, -1.1094, 10.0966], [12.1969, -0.1272, 11.3989], [6.1143, 3.5786, 11.6292], [12.1967, -2.2927, 12.8065], [4.0656, 0.1, 13.9047], [4.0656, 2.498, 14.856], [2.034, -1.1021, 10.0899], [8.1355, 6.7111, 11.406], [10.1703, 3.5849, 11.6297], [8.1341, 4.5289, 13.0221], [8.133, 0.062, 13.8813], [8.1497, 2.3947, 14.7247], [6.0972, -1.1021, 10.0898], [4.0655, -0.1336, 11.4225], [6.0921, -3.2694, 11.6297], [4.0656, -2.3113, 13.0136], [12.1966, 0.1062, 13.889], [12.1967, 2.4795, 14.6943]]}}}, {"form": 2, "energy, eV": {"r²SCAN": 0.5, "PBEsol": 0.59, "RPBE": 0.43}, "in r²SCAN": {"parts": [{"part": "Al adatom", "height over the top": 1.75, "straight beneath": "Cu, 9.8 down", "neighbours": {"Al": "2 at 2.55", "Cu": "1 at 2.57, 1 at 2.62"}}]}}, {"form": 3, "energy, eV": {"r²SCAN": 0.68, "PBEsol": 0.74, "RPBE": 0.58}, "in r²SCAN": {"parts": [{"part": "Al adatom", "height over the top": 1.84, "straight beneath": "no atom", "neighbours": {"Cu": "2 at 2.56", "Al": "1 at 2.59, 1 at 2.65"}}]}}], "hops, with energies likewise": [{"hop": 1, "from form": 1, "to form": 1, "moves": ["Al goes 4.07 Å"], "saddle, eV": {"r²SCAN": 0.31, "PBEsol": 0.35, "RPBE": 0.21}, "r²SCAN Vineyard prefactor from form 1, THz": 4.4}, {"hop": 2, "from form": 2, "to form": 1, "moves": ["Al goes 2.66 Å"], "saddle, eV": {"r²SCAN": 0.76, "PBEsol": 0.71, "RPBE": 0.63}}, {"hop": 3, "from form": 2, "to form": 3, "moves": ["Al goes 2.99 Å"], "saddle, eV": {"r²SCAN": 0.98, "PBEsol": 1.02, "RPBE": 0.83}, "r²SCAN Vineyard prefactor from form 1, THz": 4.8}, {"hop": 4, "from form": 3, "to form": 1, "moves": ["Al goes 3.42 Å, from Al's site to off the sites", "Al goes 2.5 Å, from off the sites to Al's site"], "saddle, eV": {"r²SCAN": 1.01, "PBEsol": 1.01, "RPBE": 0.85}, "r²SCAN Vineyard prefactor from form 1, THz": 25.0}, {"hop": 5, "from form": 1, "to form": 3, "moves": ["Al goes 3.28 Å"], "saddle, eV": {"r²SCAN": 1.04, "PBEsol": 1.06, "RPBE": 0.89}, "r²SCAN Vineyard prefactor from form 1, THz": 7.4}], "directions": {"along [0-10]": {"the hops in one period of r²SCAN's route, each in some orientation and sense": [1], "limiting hop": {"r²SCAN": 1, "PBEsol": 1, "RPBE": 1}, "migration barrier, eV": {"r²SCAN": 0.31, "PBEsol": 0.35, "RPBE": 0.21, "spread": "0.14 eV, or 49% of their mean size"}, "activation energy, with its formation, eV": {"r²SCAN": 0.71, "PBEsol": 0.66, "RPBE": 0.58, "spread": "0.12 eV, or 19% of their mean size"}, "rates": {"r²SCAN unstable mode, i THz": 1.2, "r²SCAN Vineyard prefactor from form 1, in the fixed cell, THz": 4.4, "log10 of the passages over one such saddle each way, per second, over the number of defects in the lowest form": {"100 °C": {"r²SCAN": 8.5, "PBEsol": 8.0, "RPBE": 9.9, "spread": 1.9}, "300 °C": {"r²SCAN": 9.9, "PBEsol": 9.6, "RPBE": 10.8, "spread": 1.2}, "400 °C": {"r²SCAN": 10.3, "PBEsol": 10.1, "RPBE": 11.1, "spread": 1.0}}}, "log10 of the defect's own diffusion coefficient at 300 °C, in cm²/s": {"r²SCAN": -4.9, "PBEsol": -5.2, "RPBE": -3.9}, "log10 of δD, in cm³/s": {"100 °C": {"r²SCAN": -19.2, "PBEsol": -18.6, "RPBE": -17.5, "spread": 1.7}, "300 °C": {"r²SCAN": -15.8, "PBEsol": -15.4, "RPBE": -14.8, "spread": 1.0}, "400 °C": {"r²SCAN": -14.9, "PBEsol": -14.6, "RPBE": -14.0, "spread": 0.9}}, "limiting saddle, in r²SCAN": {"moving atoms": [{"element": "Al", "off the straight line": 0.67, "neighbours": {"Al": "1 at 2.49, 1 at 2.52, 1 at 2.80", "Cu": "2 at 2.80"}}], "structure": {"elements, in order": "Al12Cu16Al25Cu24", "positions": [[10.164, -1.3276, 7.5025], [8.1312, -4.2325, 7.8293], [8.1312, -6.8514, 9.0332], [14.2296, -1.3276, 7.5025], [4.0656, 2.6218, 7.8293], [4.0656, 0.0029, 9.0332], [2.0328, -1.3276, 7.5025], [8.1312, 2.6218, 7.8293], [8.1312, 0.0029, 9.0332], [6.0984, -1.3276, 7.5025], [12.1968, 2.6218, 7.8293], [12.1968, 0.0029, 9.0332], [10.164, -3.5441, 6.5], [8.1312, -6.7288, 6.6546], [2.0328, 1.1224, 7.9648], [10.164, -3.4243, 9.0332], [6.0984, 3.3102, 6.5], [4.0656, 0.1255, 6.6546], [6.0984, 1.1224, 7.9648], [6.0984, 3.43, 9.0332], [10.164, 3.3102, 6.5], [8.1312, 0.1255, 6.6546], [10.164, 1.1224, 7.9648], [10.164, 3.43, 9.0332], [6.0984, -3.5441, 6.5], [12.1968, 0.1255, 6.6546], [14.2296, 1.1224, 7.9648], [6.0984, -3.4243, 9.0332], [8.1333, -2.6029, 10.247], [2.0324, 1.3579, 10.5311], [8.1299, -4.7158, 12.3111], [10.1962, -0.8498, 12.7358], [10.2044, -3.1546, 14.1885], [1.9979, 1.0533, 14.716], [12.1971, -2.6, 10.2643], [6.0984, 1.3572, 10.5427], [4.0629, 2.1545, 12.3319], [14.2296, -0.8356, 12.6808], [6.0984, 3.5097, 14.1563], [6.0984, 0.942, 14.7963], [8.1309, 4.2543, 10.2643], [10.1644, 1.3579, 10.5311], [8.134, 2.1545, 12.332], [2.0006, -0.8498, 12.7358], [10.1235, 3.6996, 14.1885], [10.1988, 1.0532, 14.7161], [4.0635, -2.6029, 10.247], [14.2296, 1.3542, 10.5355], [12.1981, 2.1385, 12.3112], [6.0984, -0.8293, 12.6989], [6.0984, -3.0925, 14.1894], [14.2296, 1.2375, 14.8931], [6.0981, 5.6702, 15.4542], [10.1671, -1.1057, 10.0881], [8.1425, -0.1508, 11.4157], [10.1664, -3.2759, 11.6266], [8.1449, -2.3264, 12.9877], [8.0645, -6.7586, 13.9234], [8.1532, -4.3381, 14.703], [14.2296, -1.1102, 10.0833], [12.1931, -0.1403, 11.4032], [6.0984, 3.5888, 11.6253], [12.2217, -2.3026, 13.0501], [4.0446, 0.0252, 13.8922], [4.0481, 2.3247, 14.7607], [2.0297, -1.1057, 10.088], [8.1348, 6.7139, 11.4032], [10.1616, 3.5785, 11.6266], [8.1063, 4.5518, 13.0501], [8.1522, 0.025, 13.8922], [8.1487, 2.3246, 14.7607], [6.0984, -1.1055, 10.0859], [4.0542, -0.1508, 11.4157], [6.0984, -3.2684, 11.6253], [4.0518, -2.3264, 12.9877], [12.2634, 0.0957, 13.9234], [12.1748, 2.5162, 14.7031]]}}}, "across [0-10]": {"the hops in one period of r²SCAN's route, each in some orientation and sense": [5, 4], "limiting hop": {"r²SCAN": 5, "PBEsol": 5, "RPBE": 5}, "migration barrier, eV": {"r²SCAN": 1.04, "PBEsol": 1.06, "RPBE": 0.89, "spread": "0.17 eV, or 17% of their mean size"}, "activation energy, with its formation, eV": {"r²SCAN": 1.44, "PBEsol": 1.37, "RPBE": 1.27, "spread": "0.17 eV, or 13% of their mean size"}, "rates": {"r²SCAN unstable mode, i THz": 2.1, "r²SCAN Vineyard prefactor from form 1, in the fixed cell, THz": 7.4, "log10 of the passages over one such saddle each way, per second, over the number of defects in the lowest form": {"100 °C": {"r²SCAN": -1.2, "PBEsol": -1.4, "RPBE": 0.9, "spread": 2.3}, "300 °C": {"r²SCAN": 3.7, "PBEsol": 3.6, "RPBE": 5.1, "spread": 1.5}, "400 °C": {"r²SCAN": 5.1, "PBEsol": 5.0, "RPBE": 6.2, "spread": 1.2}}}, "log10 of the defect's own diffusion coefficient at 300 °C, in cm²/s": {"r²SCAN": -10.3, "PBEsol": -10.5, "RPBE": -9.0}, "log10 of δD, in cm³/s": {"100 °C": {"r²SCAN": -28.1, "PBEsol": -27.2, "RPBE": -25.8, "spread": 2.3}, "300 °C": {"r²SCAN": -21.3, "PBEsol": -20.7, "RPBE": -19.8, "spread": 1.5}, "400 °C": {"r²SCAN": -19.4, "PBEsol": -19.0, "RPBE": -18.2, "spread": 1.2}}, "limiting saddle, in r²SCAN": {"moving atoms": [{"element": "Al", "off the straight line": 0.59, "neighbours": {"Cu": "1 at 2.38", "Al": "1 at 2.72, 1 at 3.28"}, "Bader charge": 0.52}], "structure": {"elements, in order": "Al12Cu16Al25Cu24", "positions": [[10.164, -1.3276, 7.5025], [8.1312, -4.2325, 7.8293], [8.1312, -6.8514, 9.0332], [14.2296, -1.3276, 7.5025], [4.0656, 2.6218, 7.8293], [4.0656, 0.0029, 9.0332], [2.0328, -1.3276, 7.5025], [8.1312, 2.6218, 7.8293], [8.1312, 0.0029, 9.0332], [6.0984, -1.3276, 7.5025], [12.1968, 2.6218, 7.8293], [12.1968, 0.0029, 9.0332], [10.164, -3.5441, 6.5], [8.1312, -6.7288, 6.6546], [2.0328, 1.1224, 7.9648], [10.164, -3.4243, 9.0332], [6.0984, 3.3102, 6.5], [4.0656, 0.1255, 6.6546], [6.0984, 1.1224, 7.9648], [6.0984, 3.43, 9.0332], [10.164, 3.3102, 6.5], [8.1312, 0.1255, 6.6546], [10.164, 1.1224, 7.9648], [10.164, 3.43, 9.0332], [6.0984, -3.5441, 6.5], [12.1968, 0.1255, 6.6546], [14.2296, 1.1224, 7.9648], [6.0984, -3.4243, 9.0332], [8.134, -2.605, 10.2484], [2.0426, 1.3619, 10.5416], [8.1407, -4.7038, 12.3273], [10.1718, -0.8397, 12.7161], [10.1298, -3.1601, 14.1334], [2.0492, 1.0485, 14.8078], [12.1977, -2.6031, 10.2529], [6.0877, 1.359, 10.5358], [4.0811, 2.1421, 12.3592], [14.2365, -0.8542, 12.7494], [6.0826, 3.6632, 14.1905], [6.1173, 1.0406, 14.7246], [8.1307, 4.2564, 10.2581], [10.1686, 1.3585, 10.5338], [8.1315, 2.1533, 12.2996], [2.0352, -0.8424, 12.7427], [10.1695, 3.6705, 14.1793], [10.1707, 1.0361, 14.761], [4.0642, -2.5961, 10.2508], [14.2359, 1.3551, 10.5378], [12.1994, 2.1482, 12.3075], [6.0927, -0.86, 12.7181], [6.1092, -3.1884, 14.1618], [14.2366, 1.0471, 14.7615], [3.0832, 3.5836, 16.6204], [10.166, -1.1038, 10.0811], [8.1289, -0.142, 11.4077], [10.1707, -3.269, 11.6128], [8.1191, -2.3128, 12.968], [8.1481, -6.7783, 13.9019], [8.139, -4.4395, 14.7656], [14.2311, -1.1062, 10.0936], [12.2051, -0.1451, 11.4093], [6.0973, 3.5888, 11.6271], [12.1957, -2.3164, 12.9985], [4.0691, 0.0661, 13.8689], [4.0983, 2.3724, 14.8347], [2.0304, -1.1012, 10.0902], [8.1337, 6.7083, 11.4189], [10.165, 3.5893, 11.6238], [8.1315, 4.5267, 13.043], [8.1414, 0.0595, 13.8798], [8.1394, 2.4097, 14.7202], [6.1013, -1.1071, 10.0816], [4.0624, -0.1467, 11.4019], [6.094, -3.2734, 11.6128], [4.0655, -2.3283, 13.0257], [12.2043, 0.065, 13.8932], [12.2028, 2.4125, 14.7297]]}}}}, "for reference, copper's adatom on (111), calculated alike": {"migration barrier, eV": {"r²SCAN": 0.05, "PBEsol": 0.05, "RPBE": 0.05}, "activation energy, with its formation, eV": {"r²SCAN": 0.94, "PBEsol": 0.99, "RPBE": 0.75}}, "doubts": ["In r²SCAN the Cu vacancy on (100) forms for under 0.15 eV, so in equilibrium this face wouldn't stay as it was cut."], "run_times": ["r²SCAN relaxation of the crystal, and its stresses in each functional, in the DFT code (10 atoms): 344 s on 16 vCPUs (AMD EPYC).", "r²SCAN relaxation of the clean face in the DFT code (19 atoms): 13 s on 16 vCPUs (AMD EPYC).", "r²SCAN relaxation, 3 runs (76 to 77 atoms): 45 to 75 s each on 16 vCPUs (AMD EPYC, Intel Xeon Platinum 8259CL).", "r²SCAN single point, with a search for lower electronic states, in the DFT code (76 atoms): 336 s on 16 vCPUs (Intel Xeon 6975P-C).", "PBEsol single point, with a search for lower electronic states, in the DFT code (76 atoms): 94 s on 16 vCPUs (AMD EPYC).", "RPBE single point, with a search for lower electronic states, in the DFT code (76 atoms): 157 s on 16 vCPUs (Intel Xeon).", "r²SCAN vibrations in the DFT code (76 atoms): 2,433 s on 16 vCPUs (Intel Xeon).", "search for forms and paths on a learned potential (77 atoms): 810 s on 16 vCPUs (AMD EPYC).", "r²SCAN single points on proposed structures in the DFT code, 4 runs (77 atoms): 10 to 35 s each on one H100.", "r²SCAN climbing-image elastic band in the DFT code, 3 runs (77 atoms): 460 to 788 s each on 16 vCPUs (AMD EPYC, Intel Xeon 6975P-C).", "r²SCAN relaxation, 3 runs (77 atoms): 11 to 13 s each on one H100.", "r²SCAN climbing-image elastic band in the DFT code, 6 runs (77 atoms): 24 to 46 s each on one H100.", "r²SCAN single point, with a search for lower electronic states, in the DFT code, 8 runs (77 atoms): 21 to 28 s each on one H100.", "PBEsol single point, with a search for lower electronic states, in the DFT code, 8 runs (77 atoms): 14 to 37 s each on one H100.", "RPBE single point, with a search for lower electronic states, in the DFT code, 8 runs (77 atoms): 13 to 20 s each on one H100.", "r²SCAN vibrations, for some of the atoms, in the DFT code, 8 runs (77 atoms): 101 to 155 s each on one H100."]}